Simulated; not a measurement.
{"formula": "LiCo(SO4)F", "space_group": "P-1", "property": "band gap", "method": {"name": "HSE06, without phonons or spin–orbit coupling", "program": "dft", "known_error": "In our tests on 44 magnetic insulators of 3d metals, HSE06 missed the measured gap, mostly an edge of absorption, by 0.7 eV on average, and was usually too wide."}, "notes": ["Whether the gap is direct is judged in the zone of the magnetic cell, which is twice as large as the crystal's primitive cell and folds its bands.", "Excitations within a partly filled d shell can absorb light far below this gap.", "The remaining notes are on the crystal's structure and ground state.", "r²SCAN+U can choose the wrong magnetic order, or give one to a crystal that really has none."], "structure": {"cell": {"a": 5.163, "b": 5.433, "c": 7.217, "alpha": 106.47, "beta": 108.25, "gamma": 99.05}, "sites": [["Li", "2i", 0.281, 0.6485, 0.3049], ["Co", "1a", 0, 0, 0], ["Co", "1b", 0, 0, 0.5], ["S", "2i", 0.3231, 0.6441, 0.7525], ["O", "2i", 0.088, 0.646, 0.8292], ["O", "2i", 0.2861, 0.7824, 0.5995], ["O", "2i", 0.3208, 0.3643, 0.6456], ["O", "2i", 0.4027, 0.2314, 0.0729], ["F", "2i", 0.1296, 0.918, 0.2604]], "relaxed_in": "r²SCAN+U (U = 2.3 eV on Co)", "starting_structure": "a calculated one from the Materials Project"}, "values": {"band_gap_eV": 4.95, "gap_type": "indirect, but nearly direct", "least_direct_gap_eV": 4.97, "sizes_of_the_largest_moments_within_atomic_spheres_μB": {"Co": 2.63}}, "ground_state": {"method": "r²SCAN+U", "program": "dft", "energy_above_hull_meV_per_atom": 6, "band_gap_eV": 3.76, "magnetic_order": "antiferromagnetic"}, "run_times": {"this_property": ["HSE06 single point with band energies (32 atoms, 18 k-points, bands at 6 k-points, spin-polarised): 2.2 min on 16 vCPUs (AMD EPYC)."]}}